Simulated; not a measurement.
{"property": "adsorption energy", "adsorbate": "Ru(EtCp)(dmpd)", "adsorbate_name": "(2,4-dimethylpentadienyl)(ethylcyclopentadienyl)ruthenium", "adsorbate_formula": "C14H20Ru", "surface": "Ru(0001), with a quarter layer of O in hcp hollows (2×2)", "series": ["Adsorption of compounds of Ru on Ru(0001), with a quarter layer of O in hcp hollows (2×2), changing the ligands", "Adsorption of Ru(EtCp)(dmpd) on metals with adsorbed O, changing the metal, with its usual cover of O", "Adsorption of Ru(EtCp)(dmpd) on the metals, nitrides and oxides that meet in selective deposition, changing the surface", "Adsorption of Ru(EtCp)(dmpd) on Ru(0001), changing how the surface is ended"], "definition": "The energy of the slab with one adsorbate, less those of the relaxed clean slab and the free adsorbate, so that a negative one means binding. It has no zero-point, thermal or spin–orbit term.", "method": "Plane-wave PAW DFT, with a dipole correction and Gaussian smearing of 0.2 eV, extrapolated to none. r²SCAN+rVV10 relaxed the slabs at a cutoff of 570 eV with a shifted 2×2 mesh, and their energies are single points with a shifted 3×3 mesh. rev-vdW-DF2 and vdW-DF2 each relaxed the lowest structure and its references again, with no search of its own (so a looser form may be lower in it) and with the slab scaled to its own lattice, at 510 eV (570 for vdW-DF2). The free adsorbate is in a box, at Γ with 0.01 eV of smearing, relaxed from a conformer that the learned potential OrbMol chose. The DFT code's cutoffs are the middle of a smooth edge, and its single points have its search for lower electronic states. The slab's runs have no spin, and that with the adsorbate was tested for a magnetic state.", "slab": "The slab was cut from the bulk crystal, with 4 atomic layers. The lowest 2 are held at the bulk's places. Its cell has 64 Ru and 4 O, and one adsorbate on one side, which is 0.99 per nm².", "search": "The learned potential PET-MAD with D3 and another learned potential proposed poses from 240 starts and 48 further moves. DFT took a few steps in 14 trials, and went on to relax 3. The search was for the whole molecule, and didn't look for its reactions, whose products may lie much lower. A further search with PET-MAD, from 80 more starts, let the molecule's ligands slip on its metal, and DFT's trials include its best whole poses. Starts were put in contact, so a barrier may lie between the gas and a structure here.", "known_errors": "This sort of face wasn't checked against measurements. On others r²SCAN+rVV10 mostly bound small adsorbates too strongly, with mean errors of 23% for atoms, radicals and CO on bare metals, 31% for other molecules there and 41% on bare conducting compounds. Against the RPA on its own structures, on Cu, Ru, Mo and TiN, r²SCAN+rVV10 bound molecules more strongly by 0.42 eV on average (44%, in 38 cases), and atoms and radicals by 0.45 eV (12%, in 17). rev-vdW-DF2 did so by 21% and 13%. In 70 random cases, two searches that were at least as thorough as this one differed by over 0.05 eV in five (by up to 1.2 eV, or about 50%), and in a sixth only one of them found a minimum with the molecule whole. So a lower structure is missed in a few per cent or more. In 25 cases, 1.3 to 2 times the area moved the energy by 0.02 eV on average (1%), and 0.19 at most. On ten metallic faces two more held layers moved CO's and O's energies by 0.06 eV on average (2%), and by 0.13 at most.", "adsorption_energy_eV": {"r²SCAN+rVV10": -1.59, "rev-vdW-DF2": -1.29, "vdW-DF2": -1.02}, "agreement": "The 3 functionals agree on the sign. They span 0.57 eV, or 36% of r²SCAN+rVV10's value.", "log10_of_the_desorption_rate_per_s": {"about": "Only an estimate, which takes the binding energy for the barrier. Its prefactor of 1e16 per second is assumed, and could be off by two or three powers of ten. Each 0.1 eV of error in the energy is about another, and r²SCAN+rVV10 mostly binds too strongly, so the true rate is probably higher, and may lie outside the range. A reaction may come first.", "150 °C": {"r²SCAN+rVV10": -3, "range_over_the_functionals": [-3, 4]}, "300 °C": {"r²SCAN+rVV10": 2, "range_over_the_functionals": [2, 7]}}, "in_r²SCAN+rVV10": {"geometry": {"about": "A bond here is a distance within 0.4 Å of the sum of two covalent radii, or 0.3 Å with H.", "binding": "1 of its C is bonded to 1 Ru of the surface.", "bonds_to_the_surface": {"adsorbate C (which had bonds to 1 C, 2 H and 1 Ru) to surface Ru": {"ang": [2.31], "bond_index_ICOBI": [0.33]}}, "height_of_its_lowest_C_over_the_outermost_O_ang": 1.14, "its_most_changed_bonds_free_and_adsorbed_ang": {"Ru–C": [[2.155, 2.319], [2.153, 2.203], [2.208, 2.165], [2.176, 2.142]], "C–H": [[1.081, 1.112], [1.081, 1.092], [1.094, 1.098], [1.091, 1.094]], "C–C": [[1.429, 1.444], [1.428, 1.416], [1.422, 1.43], [1.426, 1.434]]}, "largest_move_in_the_slab_but_for_H_ang": {"Ru": 0.08}, "shortest_distance_to_its_periodic_images_ang": 2.74}, "parts_of_the_energy_eV": {"straining_the_slab": 0.08, "straining_the_adsorbate": 0.92, "between_its_periodic_images_without_the_slab": -0.05, "joining_the_two_in_those_shapes": -2.54}, "rVV10's_term_within_the_whole_eV": -1.03, "bader_charges_e": {"net_on_the_adsorbate's_atoms": 0.24, "at_its_closest_bonds_before_and_after": {"adsorbate C (which had bonds to 1 C, 2 H and 1 Ru)": [-0.11, -0.28], "surface Ru": [-0.01, 0.09]}}, "dipole_of_the_free_adsorbate_debye": 1.55, "work_function_clean_and_covered_eV": [5.29, 3.36], "d_band_centre_of_the_clean_site_from_the_fermi_level_eV": {"Ru": -1.64}, "other_relaxed_structures": [{"binding": "1 of its C is bonded to 1 Ru of the surface; 1 of its H is bonded to 1 Ru of the surface.", "closest_bonds": ["adsorbate C (which had bonds to 2 C, 1 H and 1 Ru) to surface Ru, 2.38 Å", "adsorbate H (which had bonds to 1 C) to surface Ru, 2.04 Å"], "energy_from_the_same_zero_eV": -1.56}, {"binding": "1 of its C is bonded to 1 Ru of the surface.", "closest_bonds": ["adsorbate C (which had bonds to 1 C, 2 H and 1 Ru) to surface Ru, 2.32 Å"], "energy_from_the_same_zero_eV": -1.52}], "structure": {"about": "In Å, from the slab's nearest atom, with z along the outward normal.", "cell_ang": [[10.788, 0.0, 0.0], [-5.394, 9.343, 0.0], [0.0, 0.0, 31.0]], "adsorbate": ["Ru 1.00 -0.08 4.32", "C 2.37 -1.65 4.94", "C 1.08 -2.26 4.83", "C 0.75 -3.39 3.91", "C -0.73 -3.75 3.85", "C 0.21 -1.60 5.75", "C 0.95 -0.58 6.43", "C 2.30 -0.62 5.94", "H 3.24 -1.92 4.37", "H 1.12 -3.16 2.91", "H 1.32 -4.27 4.24", "H -1.34 -2.92 3.48", "H -1.11 -4.04 4.83", "H -0.88 -4.59 3.17", "H -0.84 -1.82 5.89", "H 0.57 0.07 7.20", "H 3.11 0.01 6.27", "C -0.12 -0.20 2.30", "C -0.73 0.73 3.22", "C -2.19 0.55 3.53", "C -0.07 1.80 3.89", "C 1.32 2.06 4.01", "C 1.78 3.05 5.04", "C 2.26 1.31 3.25", "H -0.64 -1.15 2.31", "H 0.99 -0.29 2.24", "H -2.48 -0.50 3.44", "H -2.78 1.10 2.79", "H -2.44 0.92 4.52", "H -0.70 2.36 4.58", "H 1.08 3.13 5.87", "H 1.86 4.04 4.57", "H 2.77 2.79 5.41", "H 2.11 1.16 2.18", "H 3.31 1.43 3.51"], "nearest_atoms_of_the_slab": ["Ru 0.00 0.00 0.00", "O 2.70 -1.57 1.17", "O -2.69 -1.58 1.15", "Ru 2.72 0.07 -0.01", "Ru 1.44 2.30 0.01", "Ru -1.27 -2.41 0.00", "O 0.01 -6.24 1.17", "Ru -2.71 0.08 0.01", "Ru 1.28 -2.40 0.00", "O 0.00 3.12 1.14", "Ru 3.98 2.29 0.01", "Ru -3.96 2.28 0.02", "Ru 0.00 -4.59 0.01", "Ru -1.43 2.30 0.01", "Ru 2.70 -4.68 -0.08", "Ru -2.70 -4.68 -0.08"]}}, "as_the_other_functionals_relaxed_it": {"rev-vdW-DF2": {"lattice_longer_by_percent": 0.5, "bond_from_its_C_to_Ru_ang": 2.34}, "vdW-DF2": {"lattice_longer_by_percent": 3.6, "binding": "Its H is near enough to the surface's Ru for a long or partial bond.", "distance_from_its_H_to_Ru_ang": 2.31}}, "orbital_levels_from_the_vacuum_eV": {"about": "An empty level within 1.2 eV of the vacuum is left out.", "r²SCAN+rVV10": {"free_adsorbate": {"highest_filled": -4.58}}}, "runs_below": "They are those on the slab with its adsorbate, and any that ran out of memory. The references' had like inputs, and are left out with their warnings. The first steps were stopped after six on purpose, which the DFT code can call a failure.", "run_times": ["run in the DFT code that needed more memory: 68 s on 8 vCPUs (AMD EPYC).", "relaxations with a learned potential, and not DFT (103 atoms): 38 s on one shared H100.", "search for poses with the learned potential PET-MAD-S 1.6.0 and D3, 2 runs (103 atoms): 1,612 to 2,169 s each on 16 vCPUs (AMD EPYC).", "r²SCAN+rVV10 first steps from several poses in the DFT code, 4 runs (103 atoms): 690 to 1,755 s each on 8 vCPUs (AMD EPYC, Intel Xeon).", "r²SCAN+rVV10 relaxation, 3 runs (103 atoms): 533 to 772 s each on 8 vCPUs (AMD EPYC).", "r²SCAN+rVV10 single point, 3 runs (103 atoms): 280 to 2,114 s each on 16 vCPUs (AMD EPYC).", "rev-vdW-DF2 relaxation (103 atoms): 916 s on 8 vCPUs (AMD EPYC).", "rev-vdW-DF2 single point (103 atoms): 83 s on 16 vCPUs (Intel Xeon).", "vdW-DF2 relaxation (103 atoms): 887 s on 8 vCPUs (AMD EPYC).", "vdW-DF2 single point (103 atoms): 98 s on 16 vCPUs (AMD EPYC)."]}